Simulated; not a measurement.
{"series": "The ions of HfCp2Clₙ, in the gas", "what_changes": "the number of Cl ligands, n", "about": "These values are gathered from the members' own records, and the series may have further members that aren't given here. A pair of members is compared in the methods that have both. The methods disagree on it if two put it in opposite orders, each by more than any stated margin, and it's otherwise too close to tell if one is within that margin. Signs are counted likewise. A percentage is null where the mean size is within the margin. Agreement between methods doesn't show that they're right.", "quantities": [{"quantity": "the vertical ionisation energy, in eV", "methods_and_checks": ["Single points in PySCF, in a triple-zeta basis with diffuse functions (quadruple zeta for CCSD(T)), on ωB97X-D3(BJ) structures, with a shared spin–orbit shift and, unless the value is vertical, zero-point energy. A member may never have been made. The check that follows covers only the members that are marked as within it. On 24 measured vertical ionisation energies of transition metals' compounds (d⁰ and d¹⁰ halides and oxides, metallocenes and two carbonyls), ωB97M-V is off by a mean of 0.22 eV (2.3%), which passes the limit of 5% that was set beforehand, as do its trends."], "members": [{"member": "HfCp2", "note": "The singlet of HfCp2 lies too close to its triplet to be sure of its spin.", "ωB97M-V": 5.37, "PBE0-D3(BJ)": 5.5, "r²SCAN-D4": 5.61, "B2GP-PLYP-D3(BJ)": 5.45}, {"member": "HfCp2Cl", "ωB97M-V": 5.93, "PBE0-D3(BJ)": 5.95, "r²SCAN-D4": 6.05, "B2GP-PLYP-D3(BJ)": 5.89}, {"member": "HfCp2Cl2", "ωB97M-V": 8.74, "PBE0-D3(BJ)": 8.39, "r²SCAN-D4": 8.19, "B2GP-PLYP-D3(BJ)": 8.55}], "agreement": {"margin": 0.05, "all methods": {"on_each_member's_sign": {"agree": 3, "disagree": 0}, "on_each_pair's_order": {"agree": 3, "disagree": 0}}, "PBE0-D3(BJ) against ωB97M-V": {"on_each_member's_sign": {"agree": 3, "disagree": 0}, "on_each_pair's_order": {"agree": 3, "disagree": 0}, "mean_difference": -0.0667, "mean_absolute_difference_as_percent_of_the_mean_size": 2.5, "mean_absolute_difference_in_changes_between_members_as_percent_of_their_mean_size": 14.2}, "r²SCAN-D4 against ωB97M-V": {"on_each_member's_sign": {"agree": 3, "disagree": 0}, "on_each_pair's_order": {"agree": 3, "disagree": 0}, "mean_difference": -0.0633, "mean_absolute_difference_as_percent_of_the_mean_size": 4.5, "mean_absolute_difference_in_changes_between_members_as_percent_of_their_mean_size": 23.4}, "B2GP-PLYP-D3(BJ) against ωB97M-V": {"on_each_member's_sign": {"agree": 3, "disagree": 0}, "on_each_pair's_order": {"agree": 3, "disagree": 0}, "mean_difference": -0.05, "mean_absolute_difference_as_percent_of_the_mean_size": 1.5, "mean_absolute_difference_in_changes_between_members_as_percent_of_their_mean_size": 8.0}}}, {"quantity": "the adiabatic ionisation energy, in eV", "methods_and_checks": ["Single points in PySCF, in a triple-zeta basis with diffuse functions (quadruple zeta for CCSD(T)), on ωB97X-D3(BJ) structures, with a shared spin–orbit shift and, unless the value is vertical, zero-point energy. A member may never have been made. Each ion has the lowest form that any start reached. Other isomers weren't searched for, and may lie lower. The check that follows covers only the members that are marked as within it. On 23 measured adiabatic ionisation energies of transition metals' compounds (small oxides, carbonyls, Cp compounds and three monofluorides), ωB97M-V is off by a mean of 0.22 eV (2.9%), which passes the limit of 5% that was set beforehand, as do its trends."], "members": [{"member": "HfCp2", "note": "The singlet of HfCp2 lies too close to its triplet to be sure of its spin.", "ωB97M-V": 5.23, "PBE0-D3(BJ)": 5.31, "r²SCAN-D4": 5.39, "B2GP-PLYP-D3(BJ)": 5.29}, {"member": "HfCp2Cl", "ωB97M-V": 5.88, "PBE0-D3(BJ)": 5.9, "r²SCAN-D4": 6.0, "B2GP-PLYP-D3(BJ)": 5.86}, {"member": "HfCp2Cl2", "ωB97M-V": 8.43, "PBE0-D3(BJ)": 8.16, "r²SCAN-D4": 7.99, "B2GP-PLYP-D3(BJ)": 8.32}], "agreement": {"margin": 0.05, "all methods": {"on_each_member's_sign": {"agree": 3, "disagree": 0}, "on_each_pair's_order": {"agree": 3, "disagree": 0}}, "PBE0-D3(BJ) against ωB97M-V": {"on_each_member's_sign": {"agree": 3, "disagree": 0}, "on_each_pair's_order": {"agree": 3, "disagree": 0}, "mean_difference": -0.0567, "mean_absolute_difference_as_percent_of_the_mean_size": 1.9, "mean_absolute_difference_in_changes_between_members_as_percent_of_their_mean_size": 10.9}, "r²SCAN-D4 against ωB97M-V": {"on_each_member's_sign": {"agree": 3, "disagree": 0}, "on_each_pair's_order": {"agree": 3, "disagree": 0}, "mean_difference": -0.0533, "mean_absolute_difference_as_percent_of_the_mean_size": 3.7, "mean_absolute_difference_in_changes_between_members_as_percent_of_their_mean_size": 18.7}, "B2GP-PLYP-D3(BJ) against ωB97M-V": {"on_each_member's_sign": {"agree": 3, "disagree": 0}, "on_each_pair's_order": {"agree": 3, "disagree": 0}, "mean_difference": -0.0233, "mean_absolute_difference_as_percent_of_the_mean_size": 1.0, "mean_absolute_difference_in_changes_between_members_as_percent_of_their_mean_size": 5.3}}}, {"quantity": "the adiabatic electron affinity, in eV", "methods_and_checks": ["Single points in PySCF, in a triple-zeta basis with diffuse functions (quadruple zeta for CCSD(T)), on ωB97X-D3(BJ) structures, with a shared spin–orbit shift and, unless the value is vertical, zero-point energy. A member may never have been made. Each ion has the lowest form that any start reached. Other isomers weren't searched for, and may lie lower. The check that follows covers only the members that are marked as within it. On 36 measured adiabatic electron affinities of transition metals' compounds (mostly oxides and carbonyls, with only two halides), ωB97M-V is off by a mean of 0.20 eV (9.8%), which passes the limit of 12% that was set beforehand, as do its trends."], "members": [{"member": "HfCp2", "note": "HfCp2⁻ holds its electron so weakly that more diffuse functions might bind it markedly more. The singlet of HfCp2 lies too close to its triplet to be sure of its spin.", "ωB97M-V": 0.09, "PBE0-D3(BJ)": 0.3, "r²SCAN-D4": 0.37, "B2GP-PLYP-D3(BJ)": 0.19}, {"member": "HfCp2Cl", "ωB97M-V": 0.38, "PBE0-D3(BJ)": 0.39, "r²SCAN-D4": 0.44, "B2GP-PLYP-D3(BJ)": 0.48}, {"member": "HfCp2Cl2", "ωB97M-V": 0.59, "PBE0-D3(BJ)": 0.61, "r²SCAN-D4": 0.65, "B2GP-PLYP-D3(BJ)": 0.52}], "agreement": {"margin": 0.05, "all methods": {"on_each_member's_sign": {"agree": 3, "disagree": 0}, "on_each_pair's_order": {"agree": 2, "disagree": 0, "too_close_to_tell": 1}}, "PBE0-D3(BJ) against ωB97M-V": {"on_each_member's_sign": {"agree": 3, "disagree": 0}, "on_each_pair's_order": {"agree": 3, "disagree": 0}, "mean_difference": 0.08, "mean_absolute_difference_as_percent_of_the_mean_size": 22.6, "mean_absolute_difference_in_changes_between_members_as_percent_of_their_mean_size": 40.0}, "r²SCAN-D4 against ωB97M-V": {"on_each_member's_sign": {"agree": 3, "disagree": 0}, "on_each_pair's_order": {"agree": 3, "disagree": 0}, "mean_difference": 0.133, "mean_absolute_difference_as_percent_of_the_mean_size": 37.7, "mean_absolute_difference_in_changes_between_members_as_percent_of_their_mean_size": 44.0}, "B2GP-PLYP-D3(BJ) against ωB97M-V": {"on_each_member's_sign": {"agree": 3, "disagree": 0}, "on_each_pair's_order": {"agree": 2, "disagree": 0, "too_close_to_tell": 1}, "mean_difference": 0.0433, "mean_absolute_difference_as_percent_of_the_mean_size": 25.5, "mean_absolute_difference_in_changes_between_members_as_percent_of_their_mean_size": 34.0}}}, {"quantity": "the peak of the total cross section for ionisation by electrons, in Å²", "methods_and_checks": ["The binary-encounter-Bethe (BEB) model, on PySCF's Hartree–Fock orbitals with its threshold moved to DFT's ionisation energy, or on G₀W₀'s levels from ωB97X-D3(BJ). Both have core potentials beyond Ne. On 1 measured peak cross section of a transition metal's compound, BEB on Hartree–Fock's levels is off by 0.30 Å² (2.0%), but that is too few to judge."], "members": [{"member": "HfCp2", "note": "The singlet of HfCp2 lies too close to its triplet to be sure of its spin.", "BEB on Hartree–Fock's levels": 27.5, "BEB on G₀W₀'s levels": 31.4}, {"member": "HfCp2Cl", "BEB on Hartree–Fock's levels": 29.0, "BEB on G₀W₀'s levels": 33.1}, {"member": "HfCp2Cl2", "BEB on Hartree–Fock's levels": 30.6, "BEB on G₀W₀'s levels": 35.3}], "agreement": {"BEB on G₀W₀'s levels against BEB on Hartree–Fock's levels": {"on_each_member's_sign": {"agree": 3, "disagree": 0}, "on_each_pair's_order": {"agree": 3, "disagree": 0}, "mean_difference": 4.23, "mean_absolute_difference_as_percent_of_the_mean_size": 14.6, "mean_absolute_difference_in_changes_between_members_as_percent_of_their_mean_size": 25.8}}}, {"quantity": "the mean static electronic polarisability, in Å³", "methods_and_checks": ["ωB97M-V without its VV10 term, in PySCF, with all electrons in x2c-TZVPPall and diffuse functions. The polarisability is the electronic part alone, from the dipole in small static fields. The check that follows covers only the members that are marked as within it. On 16 measured polarisabilities (of hydrides, halides, three metallocenes and OsO4), ωB97M-V is off by a mean of 0.31 Å³ (3.6%), which passes the limit of 6% that was set beforehand, as do its trends."], "members": [{"member": "HfCp2", "note": "The singlet of HfCp2 lies too close to its triplet to be sure of its spin.", "ωB97M-V": 23.3}, {"member": "HfCp2Cl", "ωB97M-V": 22.7}, {"member": "HfCp2Cl2", "ωB97M-V": 24.4}]}]}